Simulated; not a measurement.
{"subject": "a clean grain boundary", "material": "Zr (hcp)", "boundary": "Σ7 (21-30)[0001] symmetric tilt boundary", "method": "Plane-wave PAW DFT in our DFT code, at 0 K, without vibrations or spin–orbit coupling. The cell is a periodic bicrystal of 46 atoms, with two equivalent boundaries about 12 Å apart. r²SCAN relaxed its atoms (to 0.01 eV/Å, from a shaken start in place of the program's test for saddles) and its third vector, with the other two held at r²SCAN's bulk lattice. The boundary's energy is the bicrystal's excess over the perfect crystal, on the same k-points in the plane. The work of separation is the energy to part one boundary into two faces in the same repeat, so it has no plastic work and no larger reconstruction. The faces are as the cut leaves them, and may keep part of the boundary. r²SCAN relaxed the faces on a coarser mesh, and their energy is on the bicrystal's. The values in PBEsol and RPBE are single points on r²SCAN's structures, scaled evenly to each method's own bulk volume. The bicrystal's mesh has 80 k-points, a Gaussian smearing of 0.15 eV is extrapolated to none, and the smooth cutoff's middle is 450 eV in r²SCAN, 450 eV in PBEsol and 450 eV in RPBE. The search for lower electronic states was on for these energies.", "search": "Potentials only proposed the structures. 2,230 trials, many with annealing, varied the grains' slide and the boundary's number of atoms, in repeats of up to 2 coincidence cells. Most ran on the learned potential NEP89, and the learned potential PET-MAD ranked the best. The first two searches, which were independent, ended on the same energy. r²SCAN relaxed 3 candidates, and this is the lowest that ended soundly, or the simplest within 0.003 J/m² plus 0.7% of it. The cut is the weakest that the potential found among 33 flat and wavy ones, with the two weakest compared in r²SCAN.", "lab_check": "This sort missed its lab check, of clean boundaries in metals. The median of three of our higher-energy boundaries stood for a polycrystal. The energies were measured hot, and ours are at 0 K. Works of separation are unchecked.", "our_tests": "These are of samples from all our crystals. Of 62 boundaries searched again, about three times as long and from other seeds, 4 fell by 3 to 5% in energy and no other by over 1%. In 30, grains 1.7 times as thick changed the energy by 1.3% on average (at most 6.5%), and the excess volume by 0.03 Å (10% of its mean). Relaxing 13 again, with no symmetry and the program's own tolerances and test for saddles, left 12 within 0.5%, while one grain of the other transformed. On six, VASP's r²SCAN was within 3% of our DFT code's in the work of separation, and in the energy within 4%, or 0.003 J/m² for a twin of 0.02.", "doubts": ["In our r²SCAN single points the ω phase lies about 15 meV an atom below hcp, so an ω-like core would be favoured.", "Some of these results are doubtful; see the notes after them."], "geometry": {"relation": "The upper grain is the lower one turned by 180° about the boundary's normal.", "disorientation_deg": 21.8, "lower_grain's_directions": {"x": "[0001]", "y": "[4-510]"}, "r²SCAN_lattice_constants_A": [3.245, 3.245, 5.154], "in_series": ["symmetric tilt about [0001], at 21.8° (the tilt angle, which is 0° on (11-20))", "twins by 180° about the boundary's normal"]}, "boundary_energy_J_m2": {"r²SCAN": 0.507, "PBEsol": 0.462, "RPBE": 0.485}, "work_of_separation_J_m2": {"r²SCAN": 3.18, "PBEsol": 3.4, "RPBE": 2.76}, "agreement": "The methods agree on the sign of the boundary's energy, and span 9% of r²SCAN's value. The methods agree on the sign of the work of separation, and span 20% of r²SCAN's value.", "r²SCAN_plain_faces": {"about": "r²SCAN relaxed the perfect crystal's slab, 14 Å thick or more and in its smallest repeat, at the flat cut on this plane that the potential found weakest. Where the grains' planes differ, it's the mean of their two slabs. The work to those faces is the work of that cleaving less the boundary's energy.", "work_of_cleaving_the_perfect_crystal_J_m2": 3.62, "work_of_separation_to_those_faces_J_m2": 3.12}, "r²SCAN_form": {"about": "A bond joins atoms within 3.9 Å. An atom is disturbed if its nearest shells, of twelve or more atoms, lie, as a root mean square, over a tenth of the shortest bond from their places in either grain. A hole's radius is the distance from its middle to the nearest nucleus. Counts are for one boundary.", "excess_volume_A3_per_A2": 0.02, "repeat_in_coincidence_cells": 1, "repeat's_area_A2": 44.3, "the_boundary's_plane_is": "a mirror", "disturbed_atoms_per_nm2": 24.9, "net_bonds_missing_per_nm2": 0.0, "bonds_cut_in_separation_per_nm2": 42.9, "shortest_distances_A": {"bicrystal": {"Zr–Zr": 2.87}, "bulk": {"Zr–Zr": 3.19}}, "roomiest_hole's_radius_A": {"bicrystal": 2.27, "bulk": 2.27}}, "r²SCAN_sites": {"about": "The 11 most disturbed of the boundary's unlike sites, and then the bulk's.", "columns": ["element", "height_over_the_boundary_A", "in_each_repeat", "bonds", "shortest_bond_A", "mean_bond_A", "voronoi_volume_A3"], "rows": [["Zr", 0.0, 1, 13, 2.87, 3.27, 23.1], ["Zr", 0.0, 1, 11, 2.89, 3.23, 24.1], ["Zr", 1.71, 2, 14, 3.0, 3.39, 25.9], ["Zr", 1.5, 2, 11, 3.0, 3.12, 22.1], ["Zr", 0.0, 1, 12, 3.02, 3.18, 22.8], ["Zr", 2.87, 2, 11, 2.87, 3.15, 22.7], ["Zr", 1.54, 2, 12, 3.08, 3.18, 22.6], ["Zr", 3.52, 2, 12, 3.1, 3.28, 24.8], ["Zr", 4.5, 2, 12, 3.07, 3.21, 23.1], ["Zr", 3.19, 2, 12, 3.07, 3.21, 23.3], ["Zr", 4.64, 2, 12, 3.12, 3.2, 23.2], ["Zr", "bulk", null, 12, 3.19, 3.22, 23.5]]}, "r²SCAN_other_forms": [{"repeat_in_coincidence_cells": 1, "boundary_energy_J_m2": 0.523, "excess_volume_A3_per_A2": 0.02}, {"repeat_in_coincidence_cells": 1, "boundary_energy_J_m2": 0.542, "excess_volume_A3_per_A2": -0.07}], "r²SCAN_structure": {"about": "The relaxed bicrystal, in Cartesian Å. One boundary lies at z = 12.23, and the other at about 0.", "cell": [[5.154, 0.0, 0.0], [0.0, 8.586, 0.0], [0.0, 0.0, 24.461]], "atoms": ["Zr 3.87 7.07 0.00", "Zr 1.29 2.96 0.00", "Zr 1.29 0.07 0.00", "Zr 3.87 4.26 1.50", "Zr 1.29 5.94 1.54", "Zr 3.87 1.27 1.71", "Zr 1.29 2.97 2.87", "Zr 3.87 6.82 3.19", "Zr 1.29 8.53 3.52", "Zr 3.87 3.63 4.50", "Zr 1.29 5.54 4.64", "Zr 3.87 0.65 5.29", "Zr 1.29 2.40 5.89", "Zr 3.87 6.19 6.34", "Zr 1.29 7.93 6.94", "Zr 3.87 3.04 7.59", "Zr 1.29 4.95 7.73", "Zr 3.87 0.06 8.71", "Zr 1.29 1.77 9.04", "Zr 3.87 5.61 9.36", "Zr 1.29 7.32 10.52", "Zr 3.87 2.64 10.69", "Zr 1.29 4.32 10.73", "Zr 1.29 1.52 12.23", "Zr 3.87 5.63 12.23", "Zr 3.87 8.52 12.23", "Zr 1.29 4.32 13.73", "Zr 3.87 2.64 13.77", "Zr 1.29 7.32 13.94", "Zr 3.87 5.61 15.10", "Zr 1.29 1.77 15.42", "Zr 3.87 0.06 15.75", "Zr 1.29 4.95 16.73", "Zr 3.87 3.04 16.87", "Zr 1.29 7.93 17.52", "Zr 3.87 6.19 18.12", "Zr 1.29 2.40 18.57", "Zr 3.87 0.65 19.17", "Zr 1.29 5.54 19.82", "Zr 3.87 3.63 19.96", "Zr 1.29 8.53 20.94", "Zr 3.87 6.82 21.27", "Zr 1.29 2.97 21.59", "Zr 3.87 1.27 22.75", "Zr 1.29 5.94 22.92", "Zr 3.87 4.26 22.96"]}, "notes_on_the_results": {"doubts": ["Few or none of the search's random starts led straight to this form, so a lower one may well exist.", "With all its atoms free, the cleaved cell's thin grains or its second boundary changed, and r²SCAN's work of separation was 2.61 J/m². So the half of it around that boundary was held, which can leave the work a few per cent high.", "On the final mesh the cleaved cell has a force of 0.4 eV/Å left, counting its held atoms.", "The grains are distorted even in their middles (an atom's neighbours lie up to 0.22 Å from their places), so the two boundaries interact. ", "Its other forms may differ from it only in their grains' thickness.", "In r²SCAN, PBEsol and RPBE the cleaved cell is spin-polarised."]}, "run_times": ["search for the boundary's low forms, on the learned potential NEP89 (in LAMMPS) and the learned potential PET-MAD, 2 runs: 302 to 319 s each on 16 vCPUs (AMD EPYC, Intel Xeon).", "r²SCAN relaxation of the bulk, in our DFT code (2 atoms): 30 s on 16 vCPUs (AMD EPYC).", "r²SCAN relaxation of one form of the boundary, with single points of it and of the perfect crystal, in our DFT code, 3 runs (46 to 50 atoms): 324 to 498 s each on 16 vCPUs (AMD EPYC, Intel Xeon).", "r²SCAN single points of the bicrystal and the perfect crystal, in our DFT code, 3 runs (46 to 50 atoms): 449 to 1,092 s each on 16 vCPUs (AMD EPYC, Intel Xeon).", "search for the weakest cut, on the learned potential PET-MAD, 2 runs (46 atoms): 31 to 58 s each on 16 vCPUs (AMD EPYC, Intel Xeon).", "r²SCAN relaxation and single point of the cleaved cell, in our DFT code, 4 runs (28 to 46 atoms): 1,618 to 4,754 s each on 16 vCPUs (AMD EPYC, Intel Xeon).", "PBEsol relaxation of the bulk, in our DFT code (2 atoms): 18 s on 16 vCPUs (AMD EPYC).", "PBEsol single points of the bicrystal and the perfect crystal, in our DFT code (46 atoms): 109 s on 16 vCPUs (AMD EPYC).", "PBEsol single point of the cleaved cell, in our DFT code (46 atoms): 509 s on 16 vCPUs (AMD EPYC 9755).", "RPBE relaxation of the bulk, in our DFT code (2 atoms): 19 s on 16 vCPUs (AMD EPYC).", "RPBE single points of the bicrystal and the perfect crystal, in our DFT code (46 atoms): 322 s on 16 vCPUs (AMD EPYC 9755).", "RPBE single point of the cleaved cell, in our DFT code (46 atoms): 201 s on 16 vCPUs (AMD EPYC).", "search for the perfect crystal's weakest flat cut, on the learned potential PET-MAD (28 atoms): 17 s on 8 vCPUs (AMD EPYC)."]}